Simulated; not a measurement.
{"formula": "Zn4SeS3", "space_group": "R3m", "property": "electric field gradients and quadrupole couplings", "method": {"name": "r²SCAN", "program": "dft", "known_error": "In our tests on 74 crystals, 83 quadrupole couplings of various elements lay typically 10% from the measured ones, and within 25% four times in five, though small ones can be far off."}, "notes": ["The gradients are for atoms at rest. Vzz is the tensor's principal value of largest size. A coupling is the size of eQVzz/h, for the isotope's tabulated quadrupole moment Q (Stone, IAEA, INDC(NDS)-0833, 2021). A site's number counts its element's sites in the structure's order.", "The remaining notes are on the crystal's structure and ground state.", "The gap in r²SCAN is typically 20 to 30% too narrow, by our tests."], "structure": {"cell": {"a": 3.859, "c": 37.837}, "sites": [["Zn", "3a", 0, 0, 0], ["Zn", "3a", 0, 0, 0.2445], ["Zn", "3a", 0, 0, 0.4963], ["Zn", "3a", 0, 0, 0.748], ["Se", "3a", 0, 0, 0.3092], ["S", "3a", 0, 0, 0.0615], ["S", "3a", 0, 0, 0.558], ["S", "3a", 0, 0, 0.8097]], "relaxed_in": "r²SCAN", "starting_structure": "a calculated one from the Alexandria database"}, "values": {"sites": {"Zn1": {"Vzz_1e21_V_per_m2": -0.41, "asymmetry": 0.0, "Vzz_axis": "along c (towards a neighbouring S)", "isotope": "67Zn", "quadrupole_coupling_size_MHz": 1.21, "highest_NQR_line_MHz": 0.363}, "Zn2": {"Vzz_1e21_V_per_m2": 0.68, "asymmetry": 0.0, "Vzz_axis": "along c (towards a neighbouring Se)", "isotope": "67Zn", "quadrupole_coupling_size_MHz": 2.0, "highest_NQR_line_MHz": 0.601}, "Zn3": {"Vzz_1e21_V_per_m2": -0.22, "asymmetry": 0.0, "Vzz_axis": "along c (towards a neighbouring S)", "isotope": "67Zn", "quadrupole_coupling_size_MHz": 0.661, "highest_NQR_line_MHz": 0.198}, "Zn4": {"Vzz_1e21_V_per_m2": -0.22, "asymmetry": 0.0, "Vzz_axis": "along c (towards a neighbouring S)", "isotope": "67Zn", "quadrupole_coupling_size_MHz": 0.639, "highest_NQR_line_MHz": 0.192}, "Se": {"Vzz_1e21_V_per_m2": 4.33, "asymmetry": 0.0}, "S1": {"Vzz_1e21_V_per_m2": -0.48, "asymmetry": 0.0, "isotope": "33S", "quadrupole_coupling_size_MHz": 0.802, "highest_NQR_line_MHz": 0.401}, "S2": {"Vzz_1e21_V_per_m2": -0.62, "asymmetry": 0.0, "isotope": "33S", "quadrupole_coupling_size_MHz": 1.04, "highest_NQR_line_MHz": 0.519}, "S3": {"Vzz_1e21_V_per_m2": -0.63, "asymmetry": 0.0, "isotope": "33S", "quadrupole_coupling_size_MHz": 1.05, "highest_NQR_line_MHz": 0.525}}}, "ground_state": {"method": "r²SCAN", "program": "dft", "energy_above_hull_meV_per_atom": 10, "magnetic_order": "none"}, "run_times": {"this_property": ["r²SCAN single point with electric field gradients (8 atoms, 256 k-points): 8 s on 4 vCPUs (AMD EPYC)."]}}